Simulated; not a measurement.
{"formula": "Sc6O5", "space_group": "C2/m", "property": "band gap", "method": {"name": "HSE06, without phonons or spin–orbit coupling", "program": "dft", "known_error": "In our tests HSE06 closed several narrow gaps, of up to 0.3 eV, and an optical one of 0.75 eV. A zero can also be false where the real crystal has a lower symmetry."}, "notes": ["The calculation keeps the crystal's symmetry, so it could miss a gap that needs orbitals or charges to order, or atoms to pair."], "structure": {"cell": {"a": 5.47, "b": 9.451, "c": 5.458, "beta": 109.57}, "sites": [["Sc", "4i", 0.2468, 0, 0.754], ["Sc", "8j", 0.2477, 0.1693, 0.2479], ["O", "2a", 0, 0, 0], ["O", "4g", 0, 0.3333, 0], ["O", "4h", 0, 0.1655, 0.5]], "relaxed_in": "r²SCAN", "starting_structure": "a calculated one from the Alexandria database"}, "values": {"band_gap_eV": 0.0}, "ground_state": {"method": "r²SCAN", "program": "dft", "energy_above_hull_meV_per_atom": 72, "band_gap_eV": 0.0, "magnetic_order": "none"}, "run_times": {"this_property": ["HSE06 single point with band energies (11 atoms, 5×5×5 k-mesh, bands at 14 k-points): 3.0 min on 16 vCPUs (Intel Xeon)."]}}